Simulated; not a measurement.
{"step": "CH2C(C)NC* → CH2CC* + CN*", "face": "CoSi(100)", "about": "Part of a network of reactions for the thermal atomic layer deposition of CoSi on itself. The slab was cut from the crystal at rev-vdW-DF2's lattice (a = 4.419 Å), and is 7.5 Å thick, with its lowest 50% of atoms held and Co and Si outermost. In rev-vdW-DF2 it had the lowest surface energy, by only 1 to 3%, of 29 endings of 6 low-index faces that aren't polar, each in its smallest cell, at chemical potentials midway between those of the film's equilibria with its two neighbouring solids. In rev-vdW-DF2's tests of this slab with Cl, CO and an adatom, a finer k-mesh than the energies' moved an energy of adsorption by up to 0.008 eV (0.5%), a wider cell (where the site was the same) by 0.005 eV (0.3%), and more held layers by 0.01 eV (0.7%), where the percentages are of those energies' mean size. The clean slab has no moment in rev-vdW-DF2, but r²SCAN+rVV10 has a magnetic state that is 20 meV an atom lower, which isn't used.", "method": "Plane-wave PAW DFT in our DFT code. rev-vdW-DF2 made the structures and vibrations, from starts that learned potentials proposed, and r²SCAN+rVV10, optB88-vdW and RPBE are single points on those structures. optB88-vdW is close kin to rev-vdW-DF2, so their agreement shows little, and RPBE has no dispersion, so it binds large fragments too weakly. A star marks what is adsorbed. Each fragment is alone in its cell on a clean face, where a film that grows is crowded and rough. Energies are electronic, with no zero-point energy unless they say so. The slab is Co48Si48, with its lowest 48 atoms held, in a cell of 1.17 nm² by 22.5 Å, with a dipole correction. Its k-mesh is 2×2 shifted for structures and 3×3 for energies, which are extrapolated from a Gaussian smearing of 0.2 eV. Each energy had a search for lower electronic states. rev-vdW-DF2's also tested for a magnet, and the other methods have spin only where it found one. Wavenumbers are with the slab held still, so by the reduced mass the stretch of a bond to one of its atoms is too low, by up to about half where that atom is much the lighter. Reactants and products are each at their lowest found, and apart, from runs that aren't among those timed here. Atoms count as bonded within 1.22 times the sum of their covalent radii plus 0.1 Å, and hollows of different stacking aren't told apart.", "search": "The learned potential PET-MAD began 18 scans and 40 guesses with the bonds half made, and refined the lowest, which it also tried at 24 other places. Another learned potential climbed from 32 copies of the lowest tops. DFT tried 3 of the lowest paths, and a lower one may exist. Moves between sites and conformers are taken to be faster than the step. One calculator jumped between all these structures, which is the likely cause of any warning on its trajectory's energy.", "known_errors": ["Against 15 barriers of small molecules on Ru, Rh, Ir and NiAl, derived from measurements (three are those of functionals that match molecular beams, one of them RPBE), the mean absolute error was 0.41 eV (46% of the mean size) in rev-vdW-DF2, 0.50 (55%) in r²SCAN+rVV10, 0.35 (39%) in optB88-vdW and 0.16 (18%) in RPBE. On average rev-vdW-DF2 put the 7 from the gas 0.56 eV (77%) too low, the 5 splittings on the surface 0.29 eV (31%) too low and the 3 recombinations 0.28 eV (22%) too high. In rev-vdW-DF2, 29 differences between them of over 0.2 eV (0.87 on average) were 58% off, and 86% had the right sign. So rev-vdW-DF2 missed our pass mark (0.2 eV and 25%, with differences under 50% off and 85% right in sign). RPBE met it. Trends between faces are barely tested. No measured case had a halogen, a precursor or a large ligand, or was on Mo or a silicide.", "A random 162 steps were searched again on PET-MAD alone, about three times as hard and from another seed. In rev-vdW-DF2 its top was over 0.1 eV lower (about 14% of a typical barrier) in 24, and that much higher in 11. Only 10 of the lower ones were converged saddles that lead to the products, and those were at most 0.5 eV lower.", "As a test of the program alone, VASP made r²SCAN+rVV10 single points on the same structures for 1099 steps of smaller fragments without spin. Its barriers differed from our DFT code's by a mean 0.004 eV (0.6% of their mean size), and by at most 0.03."], "outcome": "The top is a saddle that was converged on DFT's forces, with a negative curvature along its mode. DFT relaxations from its two sides gave the structures before and after it. Those could stop at 0.05 eV/Å, so either may be a shelf and no true minimum.", "top_above_the_reactants_eV": {"rev-vdW-DF2": 1.02, "r²SCAN+rVV10": 1.12, "optB88-vdW": 0.95, "RPBE": 0.91, "range": "0.21 eV, 21% of their mean size (0.17 eV without RPBE)"}, "reaction_energy_eV": {"rev-vdW-DF2": 0.52, "r²SCAN+rVV10": 0.39, "optB88-vdW": 0.56, "RPBE": 0.27, "range": "0.29 eV, 67% of their mean size (0.17 eV without RPBE)", "signs": "agree"}, "rates": {"about": "By transition-state theory, at kT/h over the highest in free energy of the top and the two sides, with no tunnelling, diffusion or count of equivalent paths. Where two fragments meet, a constant is per site, and is to be multiplied by both coverages. The adsorbate's atoms vibrate harmonically on a rigid slab, with imaginary modes and those under 50 cm⁻¹ raised to that, which understates the entropy of what is loosely bound.", "°C": [200, 300, 400], "forward": {"rev-vdW-DF2_zero_point_change_to_the_top_eV": -0.1, "rev-vdW-DF2_prefactor_over_the_top_at_300_°C_per_s": "5.1e+13", "log10_rate_constant_per_s": {"rev-vdW-DF2": [3.8, 5.7, 6.9], "r²SCAN+rVV10": [2.7, 4.7, 6.1], "optB88-vdW": [4.5, 6.2, 7.5], "RPBE": [4.9, 6.6, 7.7], "range": [2.2, 1.9, 1.6], "range_without_RPBE": [1.8, 1.5, 1.4]}}, "backward": {"rev-vdW-DF2_zero_point_change_to_the_top_eV": -0.01, "rev-vdW-DF2_prefactor_over_the_top_at_300_°C_per_s": "6.0e+12", "log10_rate_constant_per_s": {"rev-vdW-DF2": [7.6, 8.6, 9.2], "r²SCAN+rVV10": [5.0, 6.4, 7.4], "optB88-vdW": [8.7, 9.4, 10.0], "RPBE": [6.0, 7.2, 8.1], "range": [3.7, 3.0, 2.6], "range_without_RPBE": [3.7, 3.0, 2.6]}}}, "in_rev-vdW-DF2": {"apart": {"CH2C(C)NC*": "C to 1 Co (×2); C to 2 Co and 2 Si", "CH2CC*": "C to 2 Co and 1 Si; C to 1 Co and 1 Si; C to 1 Co", "CN*": "C to 1 Co and 1 Si; N to 1 Si"}, "along_the_path": {"before": {"eV_against_the_top_on_the_structures_mesh": -1.02, "parting_N2–C3_Å": 1.42, "bonded": "C to 1 Co (×2); C to 2 Co and 2 Si"}, "top": {"eV_against_the_top_on_the_structures_mesh": 0.0, "parting_N2–C3_Å": 2.27, "bonded": "C to 1 Co (×3); C to 2 Co and 2 Si"}, "after": {"eV_against_the_top_on_the_structures_mesh": -0.36, "parting_N2–C3_Å": 4.0, "bonded": "C to 1 Co (×2); C to 2 Co; C to 2 Co and 2 Si"}}, "at_the_top": {"bonds_to_the_slab_Å": {"C1–Co(s)": [1.84], "C3–Co(s)": [2.1], "C4–Si(s)": [1.85, 1.97], "C4–Co(s)": [2.17, 2.23], "C5–Co(s)": [2.09]}, "own_bonds_Å": {"C1–N2": 1.19, "C3–C4": 1.37, "C3–C5": 1.38, "C5–H6": 1.1, "C5–H7": 1.09}, "bader_charge_e": -1.93, "bader_charges_e": {"C1": 0.59, "N2": -1.2, "C3": -0.16, "C4": -1.28, "C5": -0.05, "H6": 0.07, "H7": 0.1}, "work_function_eV": {"clean": 4.79, "with_it": 5.14}, "d_band_centre_of_the_bonded_atoms_when_clean_eV": -1.12, "largest_move_of_a_slab_atom_Å": 0.34, "wavenumbers_cm-1": "230i 95 164 225 274 315 345 359 374 415 420 533 628 846 952 1009 1369 1533 1930 2989 3104", "structure_Å": "C1 0.00 0.00 1.65; N2 0.83 -0.22 2.47; C3 2.59 -1.20 1.43; C4 3.10 -0.23 0.61; C5 2.71 -2.41 2.09; H6 3.72 -2.77 2.32; H7 1.92 -2.70 2.79; Co(s) -0.89 0.22 0.05; Co(s) 2.13 -2.77 0.11; Co(s) 1.58 -0.37 -0.93; Si(s) 3.71 -1.36 -0.89; Si(s) 3.07 1.57 0.16; Co(s) 5.19 0.23 0.00"}}, "run_times": ["a search for a fragment's poses with the learned potential PET-MAD (103 atoms): 976 s on 16 vCPUs (Intel Xeon).", "a search for a step's saddles with the learned potential PET-MAD (103 atoms): 574 s on 16 vCPUs (AMD EPYC).", "rev-vdW-DF2 search for a saddle and its ends in our DFT code, with the learned potential PET-MAD choosing the steps, 2 runs (103 atoms): 587 to 1,381 s each on 16 vCPUs (AMD EPYC, Intel Xeon).", "rev-vdW-DF2 relaxation of a slab in our DFT code (96 atoms): 26 s on 16 vCPUs (AMD EPYC).", "rev-vdW-DF2 single point on a slab in our DFT code, with a search for lower electronic states, 3 runs (96 to 103 atoms): 20 to 392 s each on 16 vCPUs (AMD EPYC).", "r²SCAN+rVV10 single point on a slab in our DFT code, with a search for lower electronic states, 2 runs (96 to 103 atoms): 140 to 155 s each on 16 vCPUs (AMD EPYC).", "optB88-vdW single point on a slab in our DFT code, with a search for lower electronic states, 2 runs (96 to 103 atoms): 38 to 78 s each on 16 vCPUs (AMD EPYC).", "RPBE single point on a slab in our DFT code, with a search for lower electronic states, 2 runs (96 to 103 atoms): 33 to 95 s each on 16 vCPUs (AMD EPYC, Intel Xeon).", "searches for saddles and their ends with a learned potential, and not DFT (103 atoms): 8 s on one shared H100.", "rev-vdW-DF2 force constants of an adsorbate by finite differences in our DFT code, 2 runs (103 atoms): 279 to 387 s each on 16 vCPUs (AMD EPYC)."]}